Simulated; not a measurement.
{"title": "On chlorinated monoclinic HfO₂(-111), with 9.2 Cl per nm², one Hf atom takes 1 CO", "sort": "ligand addition", "process": "A model of a step in thermal atomic layer etching. Materials and reagents are varied systematically, so this pair needn't be a known or workable etch.", "surface": "chlorinated monoclinic HfO₂(-111), with 9.2 Cl per nm². The reacting atom is one of the top Hf atoms, chosen for its bonds to Cl. As prepared it has 4 O and 3 Cl as neighbours, of which no Cl is terminal. But the starting surface here is a rebuilt form that a search found, 0.76 eV below the prepared one in r²SCAN+rVV10, in which the Hf atom has already come out onto the surface, 3.2 Å from its site, and has 5 Cl and 1 O as neighbours. Some O and Cl have also changed sites.", "notation": "Each energy is that of its equation's right side less the left, so it's negative where energy is released. What isn't in square brackets is a gas.", "series": [{"series": "On chlorides, heavier halides and chlorinated surfaces, a metal atom takes 1 CO", "what_changes": "the surface", "here": "chlorinated monoclinic HfO₂(-111), with 9.2 Cl per nm²"}, {"series": "On surfaces of HfO₂ that end in a halide, a metal atom takes 1 CO", "what_changes": "the face or the site", "here": "chlorinated monoclinic HfO₂(-111), with 9.2 Cl per nm²"}, {"series": "On chlorinated monoclinic HfO₂(-111), with 9.2 Cl per nm², one Hf atom takes 1 of a neutral base", "what_changes": "the ligand", "here": "CO"}, {"series": "On chlorinated monoclinic HfO₂(-111), with 9.2 Cl per nm², one Hf atom takes one CO after another", "what_changes": "their number", "here": 1}], "method": {"slab": "The slab was cut from the bulk crystal, with 3 trilayers, of which the lowest is held. Some of the top layer's O were each exchanged for two Cl, at places that were sought with the learned potential PET-MAD and ranked in r²SCAN+rVV10. Its back has the same ending, which is held too. For this record DFT relaxed all but the 42 held atoms of the slab's 120 (Hf₃₆O₆₀Cl₂₄), in a periodic cell of 11.87 by 12.09 Å at 114° (1.31 nm²) that is 30 Å high.", "dft": "Plane-wave PAW DFT in our DFT code, with a cutoff of 570 eV (around which the plane waves fade out), the Γ point alone, Gaussian smearing of 0.02 eV and a dipole correction. Each gas is one molecule in a box, at the same cutoff. Structures were converged on r²SCAN+rVV10's own forces, to 0.03 eV/Å unless a doubt says otherwise, by our optimiser, in which a learned potential only chooses the next point. Each energy is then a single point with a search for lower electronic states, magnetic ones included. The values in HSE06-D3(BJ), rev-vdW-DF2, RPBE and ωB97M-V are such single points on r²SCAN+rVV10's structures, and not those methods' own minima or saddles. RPBE has no dispersion term, so can put a state that dispersion binds, as it does a large adsorbed molecule, far too high.", "search": "Each changed surface was searched with the potential PET-MAD-S 1.6, learned from r²SCAN without spin, with D3(BJ) added, in 288 to 528 relaxations from random starts, short hot dynamics, ligands placed anew and hops of anions. Only forms in which every ligand is whole and bonded to the reacting atom, and no other metal atom has moved by over 1.6 Å, were counted. Those counts include a deeper search, from new starts and with more moves of anions, for the starting surface, the surface with 1 CO on its Hf atom and the surface without its Hf atom and 4 Cl. The prepared surface stays the start unless DFT puts another form over 0.1 eV lower. The vacancy was also searched without the limit on moves, which gained 0.1 eV at most. More starts were then made from these states' forms and their relatives' (with other ligands, or more or fewer, on this slab or a like one), and most were first relaxed and ranked with a second learned potential. Such a start led DFT to the given form of [the starting surface] and [the surface with 1 CO on its Hf atom]. This record's counts and times leave out that ranking, and the starts that weren't kept. Molecules' shapes and spins were searched with the learned potential OrbMol-v2. DFT relaxed the lowest one or few of each, and its own lowest is given. A lower form may exist."}, "known_errors": ["This sort of step hasn't been checked against measurements on surfaces.", "A search with twice the effort and another seed led DFT to a form of one of the changed surfaces over 0.1 eV lower in 11 of 46 repeated cases (by up to 1.33 eV). Those repeats were made without any deeper search. On halides, slabs with 1.5 to 2.1 times the atoms changed 12 cases' energies by 0.076 eV on average (2.1% of their mean size), and by at most 0.22. VASP, on the same structures and where it found the same total moments, changed 26 cases' energies by 0.035 eV on average (1.3% of their mean size), and by at most 0.18. A finer k-mesh changed 24 cases' energies by 0.007 eV on average (0.2% of their mean size), and by at most 0.08.", "With two or more ligands on the atom, one search alone can miss a far lower form. ", "Molecules and crystals passed our check of the changes between like cases, against measured or tabulated enthalpies, which include the vibrations that these energies lack. r²SCAN+rVV10's mean errors, with their shares of the enthalpies' mean size, were 0.17 eV (5%) for 19 sublimations of halides, 0.10 eV (9%) for 13 gaseous dimers and adducts, 0.31 eV (33%) for 9 gas reactions that each exchange two to four F for Cl (half of it from InF₃ alone) and 0.33 eV (35%) for 4 reactions that form gaseous acetylacetonates. In the first two groups its values mostly lie above the enthalpies. On r²SCAN+rVV10's structures the four shares were 4, 8, 50 and 52% in HSE06-D3(BJ); 11, 10, 39 and 46% in rev-vdW-DF2; 43, 42, 41 and 53% in RPBE; 4, 5, 35 and 24% in ωB97M-V.", "Energies are electronic ones, extrapolated to no smearing, with no zero-point, thermal or entropy terms and no spin–orbit coupling. They hold for this slab and coverage, and the slab's size wasn't varied for this case.", "These are differences between minima. No barrier was calculated, nor any decomposition of the ligands, and each gas is the one written molecule, though some would condense or form larger ones."], "doubts": ["Its Cl are crowded, as close as about 3 Å, so taking one off also releases strain."], "values": [{"quantity": "energy to take up the last ligand", "definition": "[the starting surface] + CO → [the surface with 1 CO on its Hf atom]", "eV": {"r²SCAN+rVV10": -0.06, "HSE06-D3(BJ)": -0.03, "rev-vdW-DF2": -0.04, "ωB97M-V": 0.08}}, {"quantity": "energy for the atom to leave with its ligands", "definition": "[the surface with 1 CO on its Hf atom] → [the surface without its Hf atom and 4 Cl] + HfCl₄(CO)", "eV": {"r²SCAN+rVV10": 1.99, "HSE06-D3(BJ)": 2.26, "rev-vdW-DF2": 1.61, "ωB97M-V": 2.2}}, {"quantity": "energy for the atom to leave as its plain halide", "definition": "[the starting surface] → [the surface without its Hf atom and 4 Cl] + HfCl₄", "eV": {"r²SCAN+rVV10": 2.27, "HSE06-D3(BJ)": 2.53, "rev-vdW-DF2": 1.85, "RPBE": 0.02, "ωB97M-V": 2.51}, "agreement": "The 4 methods with dispersion agree on the sign, and span 0.68 eV, or 30% of r²SCAN+rVV10's value."}, {"quantity": "energy of the whole removal from this site", "definition": "[the starting surface] + CO → [the surface without its Hf atom and 4 Cl] + HfCl₄(CO)", "eV": {"r²SCAN+rVV10": 1.94, "HSE06-D3(BJ)": 2.23, "rev-vdW-DF2": 1.57, "RPBE": -0.03, "ωB97M-V": 2.28}, "agreement": "The 4 methods with dispersion agree on the sign, and span 0.71 eV, or 37% of r²SCAN+rVV10's value."}], "notes": ["Around the vacancy, 1 of the surface's own O has changed site. That state's energy includes this, on which the methods can differ much."], "states": {"about": "All of these are r²SCAN+rVV10's, unless a key names another method. An atom's number is its place in the cell, and a bonded neighbour is any atom within about 1.3 times the sum of the covalent radii. A slab's gap and edges are those of the whole thin slab at its k-points, surface states and underside included, so they aren't the material's own. Where a molecule has no bound empty level, its LUMO is a state of its box. The dipole is the whole cell's, and is positive where its positive end is on top. Numbers differ from state to state. Positions are those of the reacting atom, its ligands and their bonded neighbours, or of the atoms around a vacancy, with the vacuum along +z.", "each": [{"state": "the starting surface", "formula": "Hf₃₆O₆₀Cl₂₄", "other_starts_relaxed_by_dft_lie_higher_by_eV": [0.72, 0.72, 0.75, 0.76], "bonded_neighbours_Å": {"Hf107": "O104 2.06, Cl109 2.29, Cl110 2.34, Cl120 2.50, Cl114 2.52, Cl116 2.86"}, "bonds_that_tie_it_to_the_surface_Å": {"Hf107": [2.06, 2.5, 2.52, 2.86]}, "bader_charges_e": {"Hf107": 2.5}, "gap_eV": {"r²SCAN+rVV10": 3.55, "HSE06-D3(BJ)": 4.51}, "band_edges_from_the_vacuum_eV": {"r²SCAN+rVV10": {"highest_filled": -7.9, "lowest_empty": -4.36}, "HSE06-D3(BJ)": {"highest_filled": -8.5, "lowest_empty": -4.0}}, "dipole_e_Å": -0.1, "positions_Å": "O104 6.71 9.08 15.71; Hf107 6.29 8.54 17.65; Cl109 7.94 8.76 19.23; Cl110 4.61 7.65 19.00; Cl114 7.03 6.25 16.92; Cl116 3.93 8.69 16.04; Cl120 5.54 10.93 17.63"}, {"state": "the surface with 1 CO on its Hf atom", "formula": "Hf₃₆CO₆₁Cl₂₄", "other_starts_relaxed_by_dft_lie_higher_by_eV": [0.26, 0.44, 0.44, 0.86], "bonded_neighbours_Å": {"Hf107": "O104 2.06, Cl119 2.33, Cl116 2.38, Cl120 2.56, Cl114 2.62, Cl111 2.94, C121 2.41"}, "bonds_that_tie_it_to_the_surface_Å": {"Hf107": [2.06, 2.56, 2.62, 2.94]}, "ligands'_bonds_to_metal_atoms_Å": ["CO: C121–Hf107 2.41"], "rise_from_its_starting_place_Å": 0.11, "bader_charges_e": {"Hf107": 2.51, "C121": 1.13, "sum over the ligands": -0.02}, "gap_eV": {"r²SCAN+rVV10": 3.57, "HSE06-D3(BJ)": 4.52}, "band_edges_from_the_vacuum_eV": {"r²SCAN+rVV10": {"highest_filled": -7.46, "lowest_empty": -3.89}, "HSE06-D3(BJ)": {"highest_filled": -8.03, "lowest_empty": -3.51}}, "dipole_e_Å": 0.24, "positions_Å": "O104 6.74 9.10 15.80; Hf107 6.33 8.59 17.76; Cl111 3.94 8.70 16.05; Cl114 6.96 6.22 16.85; Cl116 4.65 7.35 18.89; Cl119 8.32 8.35 18.95; Cl120 5.52 11.00 17.58; C121 6.01 9.56 19.94; O122 5.89 9.94 20.99"}, {"state": "CO", "formula": "CO", "bader_charges_e": {"C1": 1.21}}, {"state": "the surface without its Hf atom and 4 Cl", "formula": "Hf₃₅O₆₀Cl₂₀", "other_starts_relaxed_by_dft_lie_higher_by_eV": [0.0, 0.5], "bonded_neighbours_Å": {"Cl115": "Hf94 2.48, Hf101 2.60", "O104": "Hf88 1.93, Hf101 1.98", "Hf101": "O104 1.98, O98 1.98, O77 2.00, O93 2.15, O87 2.29, Cl115 2.60", "Hf94": "O99 2.06, O85 2.11, O82 2.12, O93 2.16, O73 2.22, Cl115 2.48, Cl111 2.68", "Cl108": "Hf59 2.53, Hf89 2.55", "Cl109": "Hf95 2.54, Hf100 2.62", "Hf89": "O105 2.04, O80 2.05, O85 2.20, O83 2.25, O71 2.34, Cl114 2.38, Cl108 2.55", "Hf88": "O104 1.93, O84 2.08, O92 2.14, O79 2.20, O72 2.24, O87 2.26, Cl113 2.69"}, "gap_eV": {"r²SCAN+rVV10": 3.48, "HSE06-D3(BJ)": 4.45}, "positions_Å": "Hf88 2.24 9.04 14.48; Hf89 7.80 5.41 14.71; Hf94 8.46 9.37 14.71; Hf101 5.12 10.62 14.81; O104 3.85 9.27 15.52; Cl108 5.81 6.82 13.96; Cl109 3.71 5.14 16.27; Cl115 6.57 9.03 16.29"}, {"state": "HfCl₄(CO)", "formula": "HfCOCl₄", "bonded_neighbours_Å": {"Hf1": "Cl5 2.31, Cl4 2.33, Cl2 2.33, Cl3 2.33, C6 2.51"}, "bader_charges_e": {"Hf1": 2.42, "Cl2": -0.6, "Cl3": -0.6, "Cl4": -0.6, "Cl5": -0.61, "C6": 1.15}, "homo_lumo_gap_eV": {"r²SCAN+rVV10": 4.86, "HSE06-D3(BJ)": 5.85}, "positions_Å": "Hf1 8.42 8.98 8.03; Cl2 9.37 7.25 6.79; Cl3 6.19 8.69 8.66; Cl4 9.80 10.01 9.60; Cl5 8.23 10.64 6.43; C6 8.63 7.18 9.77; O7 8.72 6.37 10.54"}, {"state": "HfCl₄", "formula": "HfCl₄", "bonded_neighbours_Å": {"Hf1": "Cl5 2.30, Cl4 2.30, Cl2 2.30, Cl3 2.30"}, "bader_charges_e": {"Hf1": 2.39, "Cl5": -0.6}}]}, "run_times": ["r²SCAN+rVV10 relaxation in our DFT code, with the learned potential PET-MAD choosing the steps, 22 runs (115 to 122 atoms): 49 to 209 s each on 16 vCPUs (AMD EPYC, AMD EPYC 9755).", "r²SCAN+rVV10 single point in our DFT code, with a search for lower electronic states, 22 runs (115 to 122 atoms): 109 to 306 s each on 16 vCPUs (AMD EPYC, AMD EPYC 9755).", "search for low forms with the learned potential PET-MAD and D3(BJ), 3 runs (115 to 122 atoms): 849 to 2,936 s each on 16 vCPUs (AMD EPYC, Intel Xeon).", "search for low forms with the learned potential PET-MAD and D3(BJ), 4 runs (115 to 122 atoms): 1,505 to 2,134 s each on 32 vCPUs (AMD EPYC, Intel Xeon).", "rev-vdW-DF2 single point in our DFT code, with a search for lower electronic states, 4 runs (115 to 122 atoms): 59 to 175 s each on 16 vCPUs (AMD EPYC, AMD EPYC 9755).", "RPBE single point in our DFT code, with a search for lower electronic states, 4 runs (115 to 122 atoms): 42 to 152 s each on 16 vCPUs (AMD EPYC, AMD EPYC 9755).", "HSE06-D3(BJ) single point in our DFT code, with a search for lower electronic states, 2 runs (120 to 122 atoms): 22 to 24 s each on one H100.", "ωB97M-V single point in our DFT code, with a search for lower electronic states, 2 runs (120 to 122 atoms): 77 to 82 s each on one H100.", "search for a molecule's low forms with the learned potential OrbMol-v2, 3 runs (3 to 7 atoms): 7 to 16 s each on 8 vCPUs (AMD EPYC, Intel Xeon).", "r²SCAN+rVV10 relaxation of a molecule in our DFT code, with the learned potential OrbMol-v2 choosing the steps, 3 runs (2 to 7 atoms): 11 to 39 s each on 16 vCPUs (AMD EPYC).", "r²SCAN+rVV10 single point of a molecule in our DFT code, with a search for lower electronic states, 3 runs (2 to 7 atoms): 36 to 101 s each on 8 vCPUs (AMD EPYC).", "rev-vdW-DF2 single point of a molecule in our DFT code, with a search for lower electronic states, 3 runs (2 to 7 atoms): 18 to 61 s each on 8 vCPUs (AMD EPYC).", "RPBE single point of a molecule in our DFT code, with a search for lower electronic states, 3 runs (2 to 7 atoms): 11 to 36 s each on 8 vCPUs (AMD EPYC).", "HSE06-D3(BJ) single point of a molecule in our DFT code, with a search for lower electronic states (2 atoms): 18 s on 8 vCPUs (AMD EPYC).", "ωB97M-V single point of a molecule in our DFT code, with a search for lower electronic states (2 atoms): 92 s on 8 vCPUs (AMD EPYC).", "HSE06-D3(BJ) single point in our DFT code, with a search for lower electronic states (115 atoms): 23 s on one H200.", "ωB97M-V single point in our DFT code, with a search for lower electronic states (115 atoms): 60 s on one H200.", "HSE06-D3(BJ) single point of a molecule in our DFT code, with a search for lower electronic states (7 atoms): 9 s on one H200.", "ωB97M-V single point of a molecule in our DFT code, with a search for lower electronic states, 2 runs (5 to 7 atoms): 16 to 17 s each on one H200.", "HSE06-D3(BJ) single point of a molecule in our DFT code, with a search for lower electronic states (5 atoms): 12 s on one H100.", "HSE06-D3(BJ) single point in our DFT code, with a search for lower electronic states (115 atoms): 547 s on 16 vCPUs (AMD EPYC).", "ωB97M-V single point in our DFT code, with a search for lower electronic states (115 atoms): 2,744 s on 16 vCPUs (AMD EPYC)."]}